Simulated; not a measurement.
{"molecule": "GeO", "what": "The cross section and rate for the ionisation of germanium monoxide by electrons, with its polarisability, in the gas", "formula": "GeO", "about": "Each species is calculated as one molecule in vacuum, in its lowest form found. Molecules are chosen to fill series, and some have never been made.", "series": ["The ions of MO, in the gas", "The ions of Ge(O)Hₙ, in the gas", "The ions of Ge(O)Meₙ, in the gas", "The ions of GeOFₙ, in the gas", "The ions of GeOClₙ, in the gas", "The ions of GeOBrₙ, in the gas", "The ions of GeOIₙ, in the gas", "The ions of GeO(OH)ₙ, in the gas"], "method": {"structure": "The lowest form found of the neutral, a singlet, from starts that the learned potential OrbMol-v2 proposed. It was relaxed in ωB97X-D3(BJ), in PySCF.", "cross_section": "The binary-encounter-Bethe (BEB) model of Kim and Rudd (Phys. Rev. A 50, 3954), a formula with no fitted constant, on the binding and kinetic energies of Hartree–Fock orbitals from PySCF 2.15.1. Those are in def2-TZVP. The level with the largest share (92%) of the orbital that ωB97X-D3(BJ)'s ion lacks is moved to ωB97M-V's vertical ionisation energy, as is any that lies above that, and the others keep Hartree–Fock's energies, which are often too deep. The rates depend strongly on those levels, so they're rougher than the peak. It's the total over all the ions that a collision gives, but leaves out excitation followed by autoionisation. Orbitals of like energies are listed together. Atoms beyond Ne have that basis uncontracted, and SBKJC core potentials, after Huo and Kim (Chem. Phys. Lett. 319, 576). Ionisation from those cores is left out.", "on_G₀W₀'s_levels": "The same sum, on ωB97X-D3(BJ)'s orbitals in that basis, with their binding energies from PySCF's G₀W₀ (density-fitted, by analytic continuation), and with no level moved. Each estimates a band of the photoelectron spectrum, without spin–orbit coupling, though beyond about 20 eV a real band often breaks up into satellites. Levels that DFT puts deeper than 40 eV only keep DFT's energies, and are marked so. A level's make-up is Löwdin's, in the free atoms' orbitals.", "dipole_and_polarisability": "ωB97M-V without its VV10 term, in PySCF, with all electrons in x2c-TZVPPall and diffuse functions. The polarisability is the electronic part alone, from the dipole in small static fields."}, "checks_against_measurements": ["On 13 measured peak cross sections of main-group molecules (etchants, CO2 and halides of Si, Ga, Ge and Sn), BEB on Hartree–Fock's levels is off by a mean of 1.54 Å² (20.6%), and it misses the limits that were set beforehand (20% in values, 50% in their differences, and 85% of those with the right sign). Its mean signed error is -9.8%, and its largest is 3.71 Å². Its differences between related molecules are 38% off, and 10 of the 11 that are clearly not zero have the right sign. On those 13, BEB on G₀W₀'s levels is off by 22.7%, and misses the limits too. On 7 more (alcohols, oxides of nitrogen and C2H2), which are too few to judge, the two are off by 12.5% and 20.6%, or 16.1% and 19.5% with a rough value for SiMe4.", "The rates, and the cross sections away from the peak, aren't checked.", "On 240 measured photoelectron bands up to 20 eV, of 50 small closed-shell molecules with no metal (matched in order), G₀W₀ is off by a mean of 0.24 eV (1.6%) and at most 1.0 eV, which passes the limit of 3% that was set beforehand. On 58 measured first bands of closed shells, many with heavy atoms, G₀W₀ is off by a mean of 0.15 eV (1.3%) and at most 0.5 eV, which passes the limit of 3% that was set beforehand. Radicals' aren't checked.", "On 16 measured polarisabilities (of hydrides, halides, three metallocenes and OsO4), ωB97M-V is off by a mean of 0.31 Å³ (3.6%), which passes the limit of 6% that was set beforehand, as do its trends. It had no case like this one, so this counts as unchecked."], "vertical_ionisation_energy_eV": {"ωB97M-V": 11.07, "PBE0-D3(BJ)": 10.99, "r²SCAN-D4": 11.06, "B2GP-PLYP-D3(BJ)": 11.32, "CCSD(T)": 11.24}, "Hartree–Fock_orbitals_[binding_eV,kinetic_eV,electrons]": [[11.6, 34.3, 2, "moved to the ionisation energy"], [12.0, 48.9, 4], [16.8, 35.1, 2], [33.4, 72.4, 2], [558.5, 794.7, 2]], "BEB_cross_section_Å²": {"12 eV": 0.092, "15 eV": 0.788, "20 eV": 1.89, "30 eV": 3.36, "50 eV": 4.49, "70 eV": 4.73, "100 eV": 4.6, "200 eV": 3.66, "500 eV": 2.16, "1000 eV": 1.31}, "its_peak": {"eV": 74, "Å²": 4.73}, "BEB_rate_coefficient_for_Maxwellian_electrons_m³_per_s": {"kT = 2 eV": {"value": 1e-16, "with_the_methods'_highest_and_lowest_ionisation_energies": [9.6e-17, 1.1e-16]}, "kT = 3 eV": {"value": 9.6e-16, "with_the_methods'_highest_and_lowest_ionisation_energies": [9.1e-16, 9.7e-16]}, "kT = 5 eV": {"value": 6.6e-15, "with_the_methods'_highest_and_lowest_ionisation_energies": [6.3e-15, 6.6e-15]}, "kT = 10 eV": {"value": 3.4e-14, "with_the_methods'_highest_and_lowest_ionisation_energies": [3.3e-14, 3.4e-14]}}, "on_G₀W₀'s_levels": {"G₀W₀_levels_[binding_eV,kinetic_eV,electrons,make-up]": [[11.1, 42.0, 2, "55% O 2p, 23% Ge 4s"], [11.3, 49.4, 4, "80% O 2p"], [15.6, 30.6, 2, "56% Ge 4s, 30% O 2p"], [27.9, 72.5, 2, "77% O 2s"], [522.2, 793.9, 2, "100% O 1s", "DFT's"]], "BEB_cross_section_Å²": {"12 eV": 0.177, "15 eV": 0.906, "20 eV": 2.1, "30 eV": 3.63, "50 eV": 4.83, "70 eV": 5.08, "100 eV": 4.93, "200 eV": 3.92, "500 eV": 2.31, "1000 eV": 1.4}, "its_peak": {"eV": 72, "Å²": 5.08}, "BEB_rate_coefficient_for_Maxwellian_electrons_m³_per_s": {"kT = 2 eV": 1.3e-16, "kT = 3 eV": 1.1e-15, "kT = 5 eV": 7.4e-15, "kT = 10 eV": 3.7e-14}, "agreement": "Its first level, at 11.13 eV, is 1% above ωB97M-V's vertical ionisation energy. Its peak is 7% above that on Hartree–Fock's levels, and its rate at kT = 3 eV is 16% above theirs."}, "in_ωB97M-V": {"dipole_moment_D": 3.66, "mean_polarisability_Å³": 4.58}, "atoms_in_ωB97X-D3(BJ)_Å": "Ge 0.000 0.000 0.000; O -0.201 -1.437 0.718", "run_times": ["ωB97X-D3(BJ) relaxations of a neutral species, with its vibrations, and its single points in four functionals and with spin–orbit coupling, and its ions at that structure, its Hartree–Fock orbitals and its dipole in small fields, in PySCF (2 atoms): 53 s on 4 vCPUs (AMD EPYC).", "ωB97X-D3(BJ) single points of a neutral and its cation, with the neutral's Hartree–Fock orbitals and G0W0 levels, in PySCF (2 atoms): 18 s on 4 vCPUs (Intel Xeon)."]}